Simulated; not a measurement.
{"formula": "BaCu2Se2", "space_group": "Pnma", "property": "point defect", "of": {"defect": "La on Ba's site"}, "method": {"name": "r²SCAN supercell at one k-point, searched from several starting structures in PBEsol, corrected for its size, and set against HSE06's band edges", "program": "VASP 6.6.1, with our DFT code for the band edges and the permittivity, and pydefect 0.10.1 for the correction"}, "notes": ["Charges from +1 to −1 were calculated, in a supercell of 60 atoms whose images lie 9.6 Å apart. There, at one mean-value k-point, away from Γ, VASP relaxed ten defect structures with PBEsol, and then, with r²SCAN, the best at each charge that the defect held. A relaxation stops, often at its first step in the second functional, once it is predicted to gain under 4 meV more in the first or 8 meV in the second, and that gain is counted. One that runs out of steps may have up to 50 meV left. The size correction (after Kumagai and Oba) uses a static permittivity of 15.8 to 17.5 by axis.", "The remaining notes are on the crystal's structure and ground state.", "r²SCAN puts Cu's and Ag's filled d levels too high, so such a compound's gap is typically 0.6 to 1.1 eV too narrow, and can close."], "caution": "Some of these results are doubtful; see the notes after them.", "structure": {"cell": {"a": 9.576, "b": 4.198, "c": 10.783}, "sites": [["Ba", "4c", 0.2414, 0.25, 0.1772], ["Cu", "4c", 0.0555, 0.25, 0.8885], ["Cu", "4c", 0.0783, 0.25, 0.4572], ["Se", "4c", 0.341, 0.25, 0.4608], ["Se", "4c", 0.4788, 0.25, 0.8309]], "relaxed_in": "r²SCAN", "starting_structure": "a measured one from the Crystallography Open Database"}, "values": {"host_band_gap_eV": 1.69, "stable_charges": [1, 0], "further_charges_may_be_stable": true, "transition_levels": [{"charges": "+1/0", "above_valence_band_eV": null, "below_conduction_band_eV": null}], "formation_energy_with_fermi_level_at_valence_band_top_eV": {"+1": 0.38, "0": null, "-1": 4.14}, "formation_energy_with_fermi_level_in_mid_gap_eV": 1.22, "growth_for_these_energies": {"favours_the_defect": "most", "chemical_potentials_from_elements_at_0_K_eV": {"La": -5.52, "Ba": -4.3}, "in_equilibrium_with": ["elemental Cu", "solid BaSe from the Materials Project", "solid Cu₃Se₂ from the Materials Project", "solid BaLaCuSe₃ from the Materials Project"]}, "unpaired_electrons": {"+1": 0, "0": 1}}, "ground_state": {"method": "r²SCAN", "program": "our DFT code", "energy_above_hull_meV_per_atom": 1, "magnetic_order": "none"}, "notes_on_the_results": {"notes": ["Aligned by the mean electrostatic potential, HSE06's valence-band top lies 0.58 eV below r²SCAN's, and its conduction-band bottom 0.12 eV above r²SCAN's, whose gap is 0.98 eV with the supercell's settings. Unless it is said below, a deep level stays put while those edges move, so its depth changes by that edge's shift.", "It isn't known whether the defect can turn negative.", "At a charge of +1, it has 7 Se at 3.06 to 3.33 Å and 9 Cu at 3.37 to 3.64 Å, where Ba had 7 Se at 3.20 to 3.41 Å and 9 Cu at 3.40 to 3.66 Å. At a charge of 0, with one unpaired electron and 40% of the atoms' spin on one La, it has 7 Se at 3.04 to 3.35 Å and 9 Cu at 3.34 to 3.64 Å, where Ba had 7 Se at 3.20 to 3.41 Å and 9 Cu at 3.40 to 3.66 Å.", "Where La has a partly filled d or f shell, its levels are less sure, since r²SCAN misplaces such a shell. At a charge of −1 the extra electrons spread widely from each of the search's usual starting structures that settled in PBEsol, whose conduction band lies too low. So four distorted starting structures were relaxed again at a k-point where that band lies 0.55 eV higher. None gave a settled structure with those electrons localised in the gap. A DX centre isn't ruled out.", "At a charge of 0 the electron settles on La, whose empty 4f levels r²SCAN puts too low, so that charge's energy and levels aren't settled.", "These numbers aren't settled, and are only for information. With the Fermi level at the valence-band top, the formation energy came out at 2.01 eV at a charge of 0. Counted from the valence-band top, the runs put the level (+1/0) at 1.63 eV.", "At a charge of −1, where it isn't stable, the last carriers may be the band's own, which only so small a cell holds near the defect. Only the nearest neighbours are listed, so longer bonds may be left out.", "The remaining notes are on the crystal's structure and ground state.", "An estimate puts this formula's other structure higher. It rests on a stored DFT result in our DFT code's r²SCAN+D3, shifted by a fit to the scale of our DFT code's r²SCAN. Only the shift depends on a structure that a learned potential relaxed."], "on_the_method": {"known_error": "Twenty donors' levels were 0.15 eV from measured ones on average, but the seven deeper than 0.1 eV were 0.4 off and the worst 1.4; formation energies were 0.5 eV off for Schottky and Frenkel pairs, nearly all in halides, and a like calculation of neutral oxygen vacancies was 0.8 eV off."}}, "run_times": {"this_property": ["Our DFT code, r²SCAN single point (20 atoms, 24 k-points): 17 s on 4 vCPUs (AMD EPYC).", "Our DFT code, HSE06 single point (20 atoms, 63 k-points): 2.5 min on 32 vCPUs (AMD EPYC).", "Our DFT code, r²SCAN single point with band energies (20 atoms, 63 k-points, bands at 4 k-points): 33 s on 4 vCPUs (AMD EPYC).", "Our DFT code, r²SCAN DFPT Γ-point phonons, permittivity and Born charges with their ground state (20 atoms, 60 k-points, 220-point k-mesh for the density and further k-points of its own for the field's response): 11 min on 16 vCPUs (AMD EPYC).", "pydefect, finite-size charge corrections, 10 runs: 2 to 4 s each on 4 vCPUs, summing to 24 s.", "Its runs, timed or not, include those on the perfect crystal, and any on an element, but not those behind its hull of competing phases."]}}